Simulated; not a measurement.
{"formula": "SiOCl2", "space_group": "P-1", "property": "orbital make-up of the electronic states", "method": {"name": "r²SCAN+rVV10, with Löwdin's projections of the states", "program": "our DFT code", "known_error": "In our tests on 61 crystals, our DFT code and VASP agreed within 0.05 eV on a centre and 1 point on a share nine times in ten, but another choice of orbitals often changes a share by 10 to 60% of itself, and typically moves a centre by 0.1 eV, or by 0.3 for an early metal's d and 0.7 for a metal's p."}, "notes": ["Our DFT code projects the states on free atoms' orbitals, made orthogonal by Löwdin's method, and our own script averages over energy, so counts and shares are approximate.", "A shell's centre is the mean energy of the middle 80% of its filled states, over all its element's atoms, and its marks are the means around their 10% and 90% points. Its count includes its share of the bonds, so a formally empty shell has one too.", "What a shell has below the lowest energy that is counted, as in the 2s bands of N, O and F, is left out, so its count can be short.", "Energies are from the valence-band top, and states are counted down to −12 eV. A shell may have gaps between its marks, so its centre is a mean and needn't be a level. Weight in a distant band can pull a mark far out, and the centre too.", "The shares of the highest filled and the lowest empty state are means over any states that are degenerate with them. Those within 0.3 eV can differ, since a flatter band nearby can outweigh that state.", "The remaining notes are on the crystal's structure and ground state.", "A real form can lie above another if it is made at high pressure or temperature. DFT can also misrank two forms, as r²SCAN puts rutile above anatase, and hcp Co above bcc.", "In a crystal of molecules, the gap in r²SCAN+rVV10 was typically 35 to 45% narrower than by G₀W₀ in our tests."], "caution": "Some of these results are doubtful; see the notes after them.", "values": {"filled_shells": {"Si 3p": {"electrons_per_atom": 1.0, "centre_eV": -4.0, "lower_mark_eV": -6.4, "upper_mark_eV": -1.5}, "O 2p": {"electrons_per_atom": 5.1, "centre_eV": -3.37, "lower_mark_eV": -7.4, "upper_mark_eV": -1.1}, "Cl 3p": {"electrons_per_atom": 5.3, "centre_eV": -1.47, "lower_mark_eV": -4.0, "upper_mark_eV": -0.3}}, "shares_within_0.3_eV_of_the_valence_band_top_percent": {"Cl 3p": 91, "O 2p": 9, "the rest": 1}, "shares_within_0.3_eV_of_the_conduction_band_bottom_percent": {"Cl 3p": 19, "Si 3p": 2, "O 2p": 1, "the rest": 77}, "shares_of_the_highest_filled_state_percent": {"Cl 3p": 92, "O 2p": 7, "the rest": 1}, "shares_of_the_lowest_empty_state_percent": {"Cl 3p": 18, "O 2p": 1, "the rest": 80}}, "structure": {"cell": {"a": 6.316, "b": 8.544, "c": 10.987, "alpha": 78.05, "beta": 78.21, "gamma": 73.6}, "sites": [["Si", "2i", 0.0115, 0.4952, 0.2995], ["Si", "2i", 0.0194, 0.7277, 0.0577], ["Si", "2i", 0.0638, 0.8328, 0.2909], ["O", "2i", 0.0183, 0.5515, 0.1485], ["O", "2i", 0.0395, 0.8553, 0.1435], ["O", "2i", 0.0397, 0.6484, 0.3561], ["Cl", "2i", 0.1788, -0.0035, 0.6246], ["Cl", "2i", 0.263, 0.2945, 0.3349], ["Cl", "2i", 0.2671, 0.1845, 0.015], ["Cl", "2i", 0.2828, 0.5564, 0.6209], ["Cl", "2i", 0.283, 0.6977, 0.9187], ["Cl", "2i", 0.3649, 0.8584, 0.3061]], "relaxed_in": "r²SCAN+rVV10", "starting_structure": "a measured one from the Crystallography Open Database"}, "ground_state": {"method": "r²SCAN+rVV10", "program": "our DFT code", "energy_above_hull_meV_per_atom": 38, "magnetic_order": "none"}, "notes_on_the_results": {"notes": ["The rest of the states lies in shells that aren't named, such as most elements' outer s, or in no orbital, as between the atoms. At the conduction-band bottom it is so large that the named shells are a poor description.", "The remaining notes are on the crystal's structure and ground state.", "Another structure of this formula, a measured one (COD 7028093) in space group P-1 too, made of separate Si₄O₄Cl₈ molecules, lies 22 meV per atom below the crystal."]}, "run_times": {"this_property": ["Our DFT code, r²SCAN+rVV10 single point with density of states (24 atoms, 45 k-points, 420-point k-mesh for the density of states): 95 s on 16 vCPUs (AMD EPYC)."]}}